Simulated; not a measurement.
{"formula": "MnScWO6", "space_group": "P4_2nm", "property": "orbital make-up of the electronic states", "method": {"name": "r²SCAN+U (U = 1.7 eV on Mn and 3 eV on W), with Löwdin's projections of the states", "program": "our DFT code", "known_error": "In our tests on eleven compounds of Cr to Ni, VASP's U, which acts on other orbitals than our DFT code's, gave the d states 1 to 9 points more of the valence edge, in one made the lowest empty state another band's, and moved the d states' centre up by up to 0.4 eV and the anion's p down by up to 0.6 in the five where those were compared, while another choice of orbitals often changes a share by 10 to 60% of itself."}, "notes": ["Our DFT code projects the states on free atoms' orbitals, made orthogonal by Löwdin's method, and our own script averages over energy, so counts and shares are approximate.", "A shell's centre is the mean energy of the middle 80% of its filled states, over all its element's atoms, and its marks are the means around their 10% and 90% points. Its count includes its share of the bonds, so a formally empty shell has one too.", "What a shell has below the lowest energy that is counted, as in the 2s bands of N, O and F, is left out, so its count can be short.", "Energies are from the valence-band top, and states are counted down to −12 eV. A shell may have gaps between its marks, so its centre is a mean and needn't be a level. Weight in a distant band can pull a mark far out, and the centre too.", "The U lowers the filled states of the shell that it acts on and raises the empty ones, so these figures depend on its size.", "The shares of the highest filled and the lowest empty state are means over any states that are degenerate with them. Those within 0.3 eV can differ, since a flatter band nearby can outweigh that state.", "The rest of the states lies in shells that aren't named, such as most elements' outer s, or in no orbital, as between the atoms. Most metals' empty p shells aren't projected on, so their neighbours' counts and shares take in part of that weight.", "The d shell of Sc is wide enough to take in part of the neighbours' states, so its weight in the filled states can be too high.", "These states are calculated without spin–orbit coupling, which would split W 5d.", "The remaining notes are on the crystal's structure and ground state.", "In our tests on oxides, the gap in r²SCAN with a U missed measured ones by 0.5 eV on average, and was about as often too wide as too narrow.", "r²SCAN+U can choose the wrong magnetic order, or give one to a crystal that really has none."], "caution": "The crystal's structure or ground state is in some doubt; see the notes after the results.", "values": {"filled_shells": {"Mn 3d": {"electrons_per_atom": 4.9, "centre_eV": -3.78, "lower_mark_eV": -6.1, "upper_mark_eV": -0.9}, "Sc 3d": {"electrons_per_atom": 1.1, "centre_eV": -3.89, "lower_mark_eV": -6.1, "upper_mark_eV": -1.9}, "W 5d": {"electrons_per_atom": 2.9, "centre_eV": -5.3, "lower_mark_eV": -6.5, "upper_mark_eV": -3.1}, "O 2p": {"electrons_per_atom": 4.9, "centre_eV": -3.53, "lower_mark_eV": -6.0, "upper_mark_eV": -1.5}}, "shares_within_0.3_eV_of_the_valence_band_top_percent": {"O 2p": 44, "Mn 3d": 43, "W 5d": 5, "Sc 3d": 2, "the rest": 6}, "shares_within_0.3_eV_of_the_conduction_band_bottom_percent": {"Mn 3d": 49, "O 2p": 36, "W 5d": 6, "Sc 3d": 3, "the rest": 6}, "shares_of_the_highest_filled_state_percent": {"O 2p": 46, "Mn 3d": 43, "Sc 3d": 3, "W 5d": 2, "the rest": 6}, "shares_of_the_lowest_empty_state_percent": {"Mn 3d": 51, "O 2p": 33, "W 5d": 6, "Sc 3d": 3, "the rest": 7}}, "structure": {"cell": {"a": 4.743, "c": 9.043}, "sites": [["Mn", "2a", 0, 0, 0], ["Sc", "2a", 0, 0, 0.3311], ["W", "2a", 0, 0, 0.6645], ["O", "4c", 0.1841, 0.1841, 0.834], ["O", "4c", 0.1902, 0.1902, 0.5172], ["O", "4c", 0.2065, 0.2065, 0.1619]], "relaxed_in": "r²SCAN+U (U = 1.7 eV on Mn and 3 eV on W)", "starting_structure": "a calculated one from the Alexandria database"}, "ground_state": {"method": "r²SCAN+U", "program": "our DFT code", "energy_above_hull_meV_per_atom": 34, "magnetic_order": "antiferromagnetic"}, "notes_on_the_results": {"notes": ["The remaining notes are on the crystal's structure and ground state.", "The electrons with a U may settle in several states, and this is the lowest that a search found in this cell."]}, "run_times": {"this_property": ["Our DFT code, r²SCAN+U single point with density of states (36 atoms, 54 k-points, 432-point k-mesh for the density of states, spin-polarised): 5.8 min on 16 vCPUs (AMD EPYC)."]}}